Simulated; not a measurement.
{"material": "amorphous SiO₂/largely crystalline HfO₂ with an oxide layer of 50% Dy and 50% Ge", "family": "dipole layers between amorphous silica and largely crystalline hafnia", "design": {"dopant": "Ge", "codopant": "Dy", "share": 50}, "added_cations_1e14_per_cm2": {"Dy": 3.63, "Ge": 3.63}, "method": "Learned potentials made this structure. NEP89 quenched the two films, and PET-MAD relaxed them, and then, with every mass set to 25 u, melted the middle of the stack at 5000 K, held it at 3200 K for 4.5 ps, cooled it to 1400 K in 9 ps and then to 100 K, and relaxed it. r²SCAN in our DFT code at 500 eV (PAW, Γ point, dipole correction) then relaxed it for up to 12 steps, towards 0.12 eV/Å. Atoms tagged 0 stayed where the potentials put them, and those tagged 2 moved as one body. The undoped stacks' and crystalline oxides' values were calculated beforehand in our DFT code, with the same PAW files. A threshold shift is the vacuum step of a blank, which is the same stack with a layer of HfO₂, less this stack's. The learned potential is poor for open 4f shells, so it melted Y in place of Dy, and only the DFT relaxation tells the two apart. There Dy is trivalent, with its 4f electrons held in the core, so their levels are left out of the gap.", "check_against_measurements": "This method missed its check: for six elements, differences between mean shifts were 0.32 V off, where 0.25 was allowed and predicting no change gives 0.44. That supports a large change's direction, and not its size. The other quantities are unchecked. Measured with Dy alone, in other stacks: about −0.25 V from a 1 nm cap, of which an unknown share reached the interface (Van Elshocht et al., Journal of Vacuum Science and Technology B 27, 209, 2009). No measured shift was compared for Ge.", "limits": "There is no silicon channel, gate metal or fixed charge, and the layer was put at the interface by hand. The potentials have no explicit long-range electrostatics. PET-MAD's energies favour large dipoles more than r²SCAN's do, so it probably exaggerates differences between layers. The slab's free faces can set its gap. The melt's height is fixed by an assumed volume for each oxide, which the added thickness mostly repeats.", "note": "This is one small glass. Its step scatters from glass to glass by 0.6 to 1.2 V, depending on the layer, so only the mean of many is a prediction. A state's shares are as our DFT code divides it among the atoms, and another division would give other shares.", "caution": "Some of these results are doubtful; see the notes after them.", "zero_of_the_shifts": "The blank only adds HfO₂ to HfO₂, which should shift nothing, yet its vacuum step lies 0.26 ± 0.05 V from that of the stack with no layer, for an unknown cause. So the zero of these shifts is unsure by about that much, and those from the blank were mostly more negative than the measured ones. This layer's mean shift is negative from the blank and positive from the stack with no layer, so the calculation doesn't show which way it moves a threshold.", "threshold_shift_of_all_cells_V": {"mean": -0.188, "standard_error": 0.068, "cells": 127, "mean_from_the_stack_with_no_layer": 0.074}, "r2SCAN": {"vacuum_step_hafnia_less_silica_eV": -1.179, "slab_gap_eV": 4.095, "highest_filled_state_shares": {"O": 0.95, "Si": 0.0, "Hf": 0.05, "Ge": 0.0, "Dy": 0.0}, "lowest_empty_state_shares": {"O": 0.47, "Si": 0.01, "Hf": 0.42, "Ge": 0.04, "Dy": 0.07}, "threshold_shift_V": -0.517, "largest_force_left_eV_per_angstrom": 0.065, "dopants": {"Dy": {"effective_coordination_number": 5.74, "oxygen_bond_angstrom": 2.273, "share_of_its_oxygens_on_Si": 0.26, "share_of_its_oxygens_on_Hf": 0.74}, "Ge": {"effective_coordination_number": 4.18, "oxygen_bond_angstrom": 1.784, "share_of_its_oxygens_on_Si": 0.2, "share_of_its_oxygens_on_Hf": 0.73}}, "Si_O_Si_bridges": 44, "oxygens_on_one_Si": 8, "O_O_bonds": 0}, "structure_from_the_learned_potentials": {"cell_angstrom": [10.5, 10.5, 29.0], "elements": "O O O O O Si Si O O O O O O O Si O O Si O O O Si Si Si Si O O Si O O O Si O Si O O O O O O O Si O O O Si O Si O O Si Si O O Si O Si O O Si Si O O O Si O Si O O Si O Si O O O O Hf Hf O Hf Hf O O O O O O O O Hf O O Hf Hf O Hf O Hf Hf O O O Hf O Hf Hf O Hf O Hf O O O O Hf O Hf Hf O Hf O Hf O Hf O O O O O O O O O O O O O O O Hf Hf Hf O O O Ge Dy O O O O Ge O O Dy Dy O Ge O Ge Dy O O O O O", "tags": "0001000011000001111000010111010011111001001001101011111011010011100111102112122122111112222121222111112112221121221212221112111222121122212121121111111111111111111111", "positions_angstrom": [[8.595, 2.858, 5.136], [7.49, 2.323, 7.446], [4.572, 2.184, 7.73], [5.546, 6.353, 11.534], [8.938, 7.068, 8.387], [7.246, 3.088, 6.037], [4.482, 1.883, 6.141], [7.182, 4.684, 6.319], [2.462, 0.648, 15.618], [4.0, 0.253, 9.712], [0.291, 10.341, 7.8], [3.583, 8.041, 5.684], [9.866, 8.601, 6.094], [5.073, 6.066, 6.248], [10.054, 2.414, 5.738], [7.97, 5.665, 10.625], [2.011, 4.221, 11.826], [4.518, 1.751, 9.338], [3.628, 2.738, 10.284], [5.875, 2.416, 5.457], [7.478, 7.368, 6.286], [3.532, 6.531, 6.288], [8.811, 2.454, 8.368], [4.227, 6.745, 10.768], [6.568, 6.095, 6.822], [8.716, 3.698, 9.336], [2.059, 8.936, 10.399], [5.954, 0.102, 13.619], [2.935, 6.519, 7.809], [3.46, 5.534, 9.94], [10.207, 0.818, 5.4], [3.209, 9.513, 6.272], [4.559, 3.814, 12.621], [10.133, 8.537, 13.697], [1.103, 8.751, 12.962], [4.393, 10.431, 14.225], [9.046, 1.166, 9.274], [2.65, 5.409, 5.474], [6.499, 6.269, 8.444], [6.076, 1.819, 9.856], [4.184, 0.282, 5.896], [2.167, 3.931, 6.015], [0.95, 5.182, 9.541], [8.343, 9.506, 7.913], [10.048, 2.59, 7.348], [7.698, 6.778, 9.477], [6.865, 1.007, 14.642], [9.527, 10.202, 8.81], [7.627, 3.002, 11.649], [0.786, 3.398, 5.312], [3.301, 3.225, 11.834], [1.777, 7.963, 11.712], [9.74, 9.408, 10.189], [4.42, 8.068, 9.806], [0.831, 5.103, 11.167], [2.064, 4.099, 7.65], [3.387, 9.265, 9.464], [3.246, 7.314, 12.014], [1.741, 9.798, 5.676], [8.54, 4.179, 10.849], [8.673, 8.107, 7.118], [3.147, 9.31, 7.874], [0.785, 6.679, 11.55], [7.298, 5.296, 14.014], [8.422, 9.222, 11.152], [3.262, 2.797, 5.61], [2.335, 5.307, 8.72], [7.49, 8.142, 10.366], [7.74, 0.202, 11.262], [6.872, 1.55, 11.218], [8.973, 8.754, 12.578], [0.245, 10.005, 6.21], [3.828, 2.77, 23.797], [5.391, 2.88, 20.264], [7.273, 0.921, 19.042], [1.386, 2.769, 23.858], [5.349, 1.153, 19.382], [2.535, 4.519, 23.432], [9.035, 8.018, 21.844], [4.08, 7.951, 19.719], [10.447, 6.268, 22.334], [9.076, 9.774, 23.794], [5.816, 5.744, 17.166], [2.241, 8.818, 19.61], [1.807, 5.866, 16.286], [5.34, 1.828, 17.511], [3.028, 6.303, 18.722], [9.075, 2.773, 23.796], [6.634, 2.771, 23.851], [2.534, 1.018, 23.431], [6.315, 1.021, 22.033], [7.95, 6.155, 19.752], [7.781, 4.52, 23.425], [7.041, 1.081, 16.69], [1.386, 9.767, 23.857], [10.449, 2.77, 22.328], [9.038, 1.027, 21.84], [9.268, 1.006, 19.395], [2.275, 0.32, 19.521], [9.911, 8.408, 17.886], [10.433, 6.47, 20.14], [4.215, 2.582, 15.108], [2.534, 8.017, 23.434], [7.308, 8.498, 18.579], [3.76, 6.113, 16.804], [5.197, 6.271, 22.324], [6.311, 4.521, 22.034], [7.782, 8.02, 23.426], [8.984, 0.656, 17.226], [3.775, 9.41, 16.222], [3.787, 1.021, 21.846], [4.536, 8.006, 17.691], [6.635, 6.271, 23.849], [3.828, 9.773, 23.803], [8.802, 7.927, 19.715], [3.786, 8.025, 21.847], [6.565, 7.809, 16.93], [7.784, 1.021, 23.423], [1.063, 1.02, 22.042], [10.45, 9.768, 22.327], [5.952, 9.804, 16.488], [9.262, 4.692, 19.652], [8.236, 5.995, 16.792], [5.197, 2.77, 22.325], [2.738, 1.852, 12.661], [1.442, 3.018, 16.441], [10.019, 2.732, 20.128], [1.061, 4.521, 22.046], [1.388, 6.268, 23.864], [3.83, 6.271, 23.8], [9.858, 9.792, 20.225], [6.636, 9.771, 23.852], [4.406, 7.494, 15.305], [3.513, 0.145, 17.938], [9.032, 4.526, 21.841], [3.784, 4.524, 21.844], [9.076, 6.27, 23.805], [0.076, 4.949, 18.057], [1.063, 8.015, 22.045], [0.145, 9.871, 16.762], [5.196, 9.771, 22.328], [3.229, 2.284, 17.039], [7.429, 7.611, 15.127], [6.313, 8.022, 22.035], [6.3, 9.192, 13.046], [0.591, 4.524, 16.395], [1.06, 7.042, 18.256], [9.954, 4.342, 11.6], [7.871, 3.748, 18.52], [5.024, 6.291, 20.266], [3.079, 2.224, 19.178], [7.203, 4.572, 17.153], [9.944, 7.037, 14.291], [1.912, 8.739, 16.712], [6.225, 3.312, 13.894], [3.96, 4.408, 19.63], [10.075, 9.615, 14.902], [8.621, 6.078, 14.985], [3.806, 4.173, 17.376], [3.294, 1.384, 14.223], [5.866, 7.16, 13.504], [0.727, 0.635, 18.403], [9.788, 4.62, 15.243], [4.898, 9.802, 20.176], [7.04, 3.224, 16.035], [5.822, 1.325, 12.471]]}, "structure_after_r2SCAN": {"cell_angstrom": [10.5, 10.5, 29.0], "elements": "O O O O O Si Si O O O O O O O Si O O Si O O O Si Si Si Si O O Si O O O Si O Si O O O O O O O Si O O O Si O Si O O Si Si O O Si O Si O O Si Si O O O Si O Si O O Si O Si O O O O Hf Hf O Hf Hf O O O O O O O O Hf O O Hf Hf O Hf O Hf Hf O O O Hf O Hf Hf O Hf O Hf O O O O Hf O Hf Hf O Hf O Hf O Hf O O O O O O O O O O O O O O O Hf Hf Hf O O O Ge Dy O O O O Ge O O Dy Dy O Ge O Ge Dy O O O O O", "tags": "0001000011000001111000010111010011111001001001101011111011010011100111102112122122111112222121222111112112221121221212221112111222121122212121121111111111111111111111", "positions_angstrom": [[8.595, 2.858, 5.136], [7.49, 2.323, 7.446], [4.572, 2.184, 7.73], [5.582, 6.327, 11.41], [8.938, 7.068, 8.387], [7.246, 3.088, 6.037], [4.482, 1.883, 6.141], [7.182, 4.684, 6.319], [2.392, 0.643, 15.452], [4.019, 0.255, 9.716], [0.291, 10.341, 7.8], [3.583, 8.041, 5.684], [9.866, 8.601, 6.094], [5.073, 6.066, 6.248], [10.054, 2.414, 5.738], [7.999, 5.685, 10.614], [1.992, 4.218, 11.771], [4.537, 1.745, 9.317], [3.649, 2.765, 10.218], [5.875, 2.416, 5.457], [7.478, 7.368, 6.286], [3.532, 6.531, 6.288], [8.811, 2.454, 8.368], [4.241, 6.735, 10.709], [6.568, 6.095, 6.822], [8.718, 3.709, 9.321], [2.086, 8.935, 10.403], [5.908, 0.096, 13.492], [2.935, 6.519, 7.809], [3.456, 5.517, 9.926], [10.207, 0.818, 5.4], [3.209, 9.513, 6.272], [4.517, 3.862, 12.554], [10.131, 8.537, 13.651], [1.121, 8.739, 12.948], [4.343, 10.42, 14.069], [9.047, 1.167, 9.271], [2.65, 5.409, 5.474], [6.499, 6.269, 8.444], [6.106, 1.809, 9.792], [4.184, 0.282, 5.896], [2.167, 3.931, 6.015], [0.934, 5.218, 9.517], [8.343, 9.506, 7.913], [10.048, 2.59, 7.348], [7.692, 6.789, 9.471], [6.83, 0.999, 14.498], [9.527, 10.202, 8.81], [7.62, 3.003, 11.609], [0.786, 3.398, 5.312], [3.289, 3.24, 11.755], [1.811, 7.954, 11.707], [9.747, 9.404, 10.179], [4.427, 8.066, 9.767], [0.818, 5.113, 11.141], [2.064, 4.099, 7.65], [3.4, 9.273, 9.457], [3.289, 7.301, 11.988], [1.741, 9.798, 5.676], [8.54, 4.193, 10.831], [8.673, 8.107, 7.118], [3.147, 9.31, 7.874], [0.811, 6.679, 11.547], [7.246, 5.306, 13.857], [8.418, 9.224, 11.13], [3.262, 2.797, 5.61], [2.335, 5.307, 8.72], [7.474, 8.164, 10.334], [7.769, 0.22, 11.259], [6.884, 1.548, 11.16], [8.971, 8.712, 12.532], [0.245, 10.005, 6.21], [3.579, 2.779, 23.615], [5.232, 2.891, 20.089], [7.183, 0.885, 18.867], [1.137, 2.778, 23.676], [5.282, 1.165, 19.215], [2.286, 4.528, 23.25], [8.787, 8.027, 21.661], [3.905, 7.949, 19.529], [10.198, 6.277, 22.151], [8.827, 9.782, 23.612], [5.697, 5.748, 16.974], [2.075, 8.816, 19.398], [1.685, 5.852, 16.111], [5.264, 1.841, 17.359], [2.894, 6.318, 18.526], [8.827, 2.782, 23.614], [6.385, 2.78, 23.669], [2.286, 1.027, 23.249], [6.066, 1.03, 21.85], [7.801, 6.157, 19.531], [7.532, 4.529, 23.243], [6.967, 1.1, 16.545], [1.137, 9.776, 23.674], [10.2, 2.779, 22.145], [8.789, 1.036, 21.658], [9.179, 1.02, 19.224], [2.252, 0.322, 19.404], [9.788, 8.44, 17.715], [10.268, 6.479, 19.947], [4.184, 2.549, 14.961], [2.286, 8.026, 23.251], [7.158, 8.514, 18.413], [3.633, 6.123, 16.621], [4.948, 6.28, 22.141], [6.062, 4.53, 21.852], [7.533, 8.028, 23.243], [8.924, 0.704, 17.071], [3.681, 9.414, 16.073], [3.539, 1.03, 21.664], [4.431, 8.018, 17.531], [6.386, 6.28, 23.667], [3.579, 9.782, 23.621], [8.656, 7.931, 19.528], [3.538, 8.034, 21.664], [6.454, 7.816, 16.755], [7.536, 1.03, 23.241], [0.814, 1.028, 21.86], [10.202, 9.777, 22.145], [5.871, 9.817, 16.325], [9.114, 4.696, 19.467], [8.132, 5.994, 16.644], [4.948, 2.779, 22.142], [2.718, 1.848, 12.519], [1.345, 2.996, 16.258], [9.863, 2.754, 19.975], [0.812, 4.53, 21.864], [1.139, 6.277, 23.682], [3.582, 6.28, 23.618], [9.667, 9.789, 20.061], [6.387, 9.78, 23.669], [4.358, 7.503, 15.155], [3.427, 0.155, 17.758], [8.784, 4.535, 21.659], [3.535, 4.533, 21.661], [8.827, 6.279, 23.623], [-0.037, 4.92, 17.879], [0.814, 8.024, 21.862], [0.086, 9.906, 16.655], [4.948, 9.78, 22.146], [3.143, 2.29, 16.865], [7.369, 7.615, 14.97], [6.064, 8.03, 21.852], [6.257, 9.19, 12.907], [0.488, 4.5, 16.218], [0.909, 7.025, 18.058], [9.95, 4.349, 11.585], [7.734, 3.731, 18.354], [4.838, 6.29, 20.093], [2.965, 2.235, 18.986], [7.084, 4.583, 16.993], [9.93, 7.054, 14.276], [1.822, 8.72, 16.551], [6.208, 3.304, 13.756], [3.804, 4.411, 19.44], [10.034, 9.668, 14.794], [8.552, 6.082, 14.848], [3.69, 4.182, 17.189], [3.249, 1.368, 14.077], [5.807, 7.157, 13.382], [0.654, 0.629, 18.326], [9.678, 4.596, 15.079], [4.644, 9.846, 19.999], [6.956, 3.23, 15.878], [5.77, 1.33, 12.352]]}, "notes_on_the_results": {"known_limit": "Where our DFT code holds a lanthanide's 4f shell in the core, it uses pslibrary's PAW files with an added f projector. That projector was set by agreement with VASP, so a repeat in VASP isn't wholly independent. "}, "run_times": ["melt and quench of 2 cells with the learned potential PET-MAD, 64 runs (166 atoms): 1,964 to 5,375 s each on 4 vCPUs (AMD EPYC, Intel Xeon).", "r²SCAN relaxation in our DFT code, 128 runs (166 atoms): 105 to 1,311 s each on 16 vCPUs (AMD EPYC, Intel Xeon).", "HSE06 single point in our DFT code, 4 runs (166 atoms): 472 to 553 s each on 16 vCPUs (AMD EPYC)."]}